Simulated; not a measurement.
{"formula": "CuH", "space_group": "P6_3mc", "property": "the elastic constants, and the bulk, shear and Young's moduli", "method": {"name": "small strains, starting from the crystal as relaxed in r²SCAN+D4", "program": "our DFT code", "run_in": "r²SCAN+D4", "as_run": ["Our DFT code strained the relaxed crystal, in r²SCAN+D4."], "in_general": "The cell is strained slightly along each independent direction, its atoms are relaxed, and the elastic constants are read from the stresses, in the ground state's own method and magnetic order. The moduli are Hill's means for a dense polycrystal at 0 K. They say how a perfect crystal gives at first, and nothing of when it yields or breaks. Our DFT code, VASP or ABINIT gives the forces and stresses, and our own scripts fit the constants to them. Outside our DFT code they also relax the atoms, and they correct VASP's stress for its cutoff."}, "notes": ["Our DFT code strained the relaxed crystal, in r²SCAN+D4."], "values": {"bulk_modulus_in_GPa": 120, "shear_modulus_in_GPa": 37, "Young's_modulus_in_GPa": 100}, "structure": {"cell": {"a": 2.822, "c": 4.525}, "sites": [["Cu", "2b", "1/3", "2/3", 0], ["H", "2b", "1/3", "2/3", 0.3803]], "relaxed_in": "r²SCAN+D4", "starting_structure": "a measured one from the Crystallography Open Database"}, "notes_on_the_results": {"notes": ["Elastic constants in GPa (atoms relaxed under strains of about 1%, x along a and y in the plane of a and b): C₁₁ = 169, C₁₂ = 96.0, C₁₃ = 95.3, C₃₃ = 169, C₄₄ = 37.4.", "A polycrystal, by Hill's mean: bulk modulus 120 GPa, shear modulus 36.8 GPa, Young's modulus 100 GPa, Poisson's ratio 0.36.", "A scan of these strained cells with the program dftd4 found no sharp step in D4."]}, "run_times": {"this_calculation": ["Our DFT code, r²SCAN+D4 relaxation in a fixed cell for the elastic constants, 3 runs (4 atoms, 2,025 k-points): from 4 s (1 step) to 5 s (3 steps) on 4 vCPUs (AMD EPYC), summing to 14 s.", "Our DFT code, r²SCAN+D4 relaxation in a fixed cell for the elastic constants, 2 runs (4 atoms, 2,025 k-points, 3 steps): 7 to 8 s each on 16 vCPUs (AMD EPYC).", "dftd4, D4 dispersion coefficients under strain (4 atoms): 1 s on 4 vCPUs (AMD EPYC).", "Together these used 5.0 vCPU-minutes."]}}